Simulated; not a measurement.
{"formula": "CuNi2Mn3(PO4)6", "space_group": "P1", "property": "magnetic ground state among collinear orders", "method": {"name": "r²SCAN+U (U = 3 eV on Cu, 2.4 eV on Ni and 1.7 eV on Mn)", "program": "dft", "known_error": "On oxides and halides with a U in our tests, it told rightly whether a magnet has a net moment or is an antiferromagnet in 158 of 184, missed measured ordered moments by 0.3 μB on average, and gave an order to 10 of 11 that really have none. Its competing phases and elements may have used any of our builds. Put on one zero, their energies agreed within 0.13 meV per atom in nine of ten, but about one magnetic run in fifty ended in another state."}, "notes": ["The moments are spins alone, and a site's is that within a sphere whose radius is about 0.4 of its atom's shortest bond.", "A label such as Ni1 counts that element's sites, in the structure's order.", "In our tests on ten oxides and oxychlorides of divalent Cu, the gap in r²SCAN with a U missed measured ones by 0.4 eV on average, and was from 1.0 too narrow to 0.4 too wide.", "Where Cu is beyond divalent, the gap and the moments can be false: r²SCAN with a U gave both to LaCuO₃, whose films are paramagnetic metals (Wang et al., arXiv:2504.07369, 2025).", "With a U, an order of the d orbitals can distort a crystal far more than it really does."], "caution": "Some of these results are doubtful; see the notes after them.", "structure": {"cell": {"a": 8.243, "b": 8.268, "c": 8.321, "alpha": 60.92, "beta": 60.72, "gamma": 61.29}, "sites": [["Cu", "1a", 0, 0, 0], ["Ni", "1a", 0.1379, 0.1327, 0.1466], ["Ni", "1a", 0.639, 0.6346, 0.6442], ["Mn", "1a", 0.282, 0.2769, 0.2857], ["Mn", "1a", 0.4949, 0.4947, 0.506], ["Mn", "1a", 0.7808, 0.7781, 0.7887], ["P", "1a", 0.1022, 0.6727, 0.4028], ["P", "1a", 0.1845, 0.5936, 0.9013], ["P", "1a", 0.3919, 0.0961, 0.6849], ["P", "1a", 0.5997, 0.8892, 0.1863], ["P", "1a", 0.6763, 0.3918, 0.1094], ["P", "1a", 0.8913, 0.1832, 0.6015], ["O", "1a", 0.0132, 0.6356, 0.8449], ["O", "1a", 0.0639, 0.1829, 0.4033], ["O", "1a", 0.1104, 0.8657, 0.2437], ["O", "1a", 0.1346, 0.5111, 0.3388], ["O", "1a", 0.1739, 0.746, 0.954], ["O", "1a", 0.1894, 0.3916, 0.0685], ["O", "1a", 0.2252, 0.0974, 0.8787], ["O", "1a", 0.2444, 0.6067, 0.5057], ["O", "1a", 0.3351, 0.1277, 0.5199], ["O", "1a", 0.3917, 0.5545, 0.7388], ["O", "1a", 0.3998, 0.0584, 0.1935], ["O", "1a", 0.4822, 0.2458, 0.6315], ["O", "1a", 0.5198, 0.3239, 0.1338], ["O", "1a", 0.5529, 0.8898, 0.7079], ["O", "1a", 0.5589, 0.7311, 0.3938], ["O", "1a", 0.5988, 0.4895, 0.2585], ["O", "1a", 0.6321, 0.8307, 0.0214], ["O", "1a", 0.7004, 0.5511, 0.9015], ["O", "1a", 0.7342, 0.3899, 0.5551], ["O", "1a", 0.7633, 0.9381, 0.1625], ["O", "1a", 0.8316, 0.0136, 0.6435], ["O", "1a", 0.8692, 0.2335, 0.1192], ["O", "1a", 0.8921, 0.6958, 0.5621], ["O", "1a", 0.9386, 0.1743, 0.7561]], "relaxed_in": "r²SCAN+U (U = 3 eV on Cu, 2.4 eV on Ni and 1.7 eV on Mn)", "starting_structure": "a calculated one from the Materials Project"}, "values": {"magnetic_order": "ferrimagnetic", "kind_of_order_is_decided_in_this_method": false, "net_moment_μB_per_formula_unit": 8.0, "magnetisation_T": 0.23, "site_moments_μB": {"Cu": 0.8, "Ni1": 1.75, "Ni2": 1.75, "Mn1": 2.57, "Mn2": -2.46, "Mn3": 2.54, "O10": 0.04, "O19": 0.03, "O15": 0.04, "O7": 0.06, "O22": 0.03, "O5": 0.03, "O24": 0.03, "O20": 0.05}, "list_of_orders": [{"order": "spins opposed in none of the Cu–Ni1 pairs at 2.80 Å, none of the Mn2–Ni2 pairs at 2.83 Å, all of the Mn1–Mn2 pairs at 4.37 Å, none of the Cu–Mn3 pairs at 4.38 Å and none of the Mn3–Ni1 pairs at 4.87 Å", "energy_meV_per_magnetic_atom": -2.4}, {"order": "spins opposed in none of the Cu–Ni1 pairs at 2.80 Å, none of the Mn2–Ni2 pairs at 2.83 Å, all of the Mn1–Mn2 pairs at 4.37 Å, none of the Cu–Mn3 pairs at 4.38 Å and all of the Mn3–Ni1 pairs at 4.87 Å", "energy_meV_per_magnetic_atom": -2.3}, {"order": "the ground state's order (spins opposed in none of the Cu–Ni1 pairs at 2.80 Å, all of the Mn2–Ni2 pairs at 2.83 Å, all of the Mn1–Mn2 pairs at 4.37 Å, none of the Cu–Mn3 pairs at 4.38 Å and none of the Mn3–Ni1 pairs at 4.87 Å)", "energy_meV_per_magnetic_atom": -1.8}, {"order": "spins opposed in all of the Cu–Ni1 pairs at 2.80 Å, none of the Mn2–Ni2 pairs at 2.83 Å, all of the Mn1–Mn2 pairs at 4.37 Å, all of the Cu–Mn3 pairs at 4.38 Å and none of the Mn3–Ni1 pairs at 4.87 Å", "energy_meV_per_magnetic_atom": -1.6}, {"order": "parallel spins", "energy_meV_per_magnetic_atom": 0}, {"order": "Cu opposed to Ni and Mn (spins opposed in all of the Cu–Ni1 pairs at 2.80 Å, none of the Mn2–Ni2 pairs at 2.83 Å, none of the Mn1–Mn2 pairs at 4.37 Å, all of the Cu–Mn3 pairs at 4.38 Å and none of the Mn3–Ni1 pairs at 4.87 Å)", "energy_meV_per_magnetic_atom": 0.4}, {"order": "Cu and Ni opposed to Mn (spins opposed in none of the Cu–Ni1 pairs at 2.80 Å, all of the Mn2–Ni2 pairs at 2.83 Å, none of the Mn1–Mn2 pairs at 4.37 Å, all of the Cu–Mn3 pairs at 4.38 Å and all of the Mn3–Ni1 pairs at 4.87 Å)", "energy_meV_per_magnetic_atom": 4.7}, {"order": "Cu and Mn opposed to Ni (spins opposed in all of the Cu–Ni1 pairs at 2.80 Å, all of the Mn2–Ni2 pairs at 2.83 Å, none of the Mn1–Mn2 pairs at 4.37 Å, none of the Cu–Mn3 pairs at 4.38 Å and all of the Mn3–Ni1 pairs at 4.87 Å)", "energy_meV_per_magnetic_atom": 4.8}]}, "ground_state": {"method": "r²SCAN+U", "program": "dft", "energy_above_hull_meV_per_atom": 57}, "notes_on_the_results": {"notes": ["By their coarse meshes of k-points, the list's energies can be several meV off.", "The crystal's relaxation began in space group R3 with 36 atoms in the primitive cell, and didn't keep that symmetry.", "The magnetic order is undecided, since the lowest states are too close to rank with confidence. One of them has opposed spins and no net moment, and the values are for another. Spins are parallel out to 2.80 Å, and opposed in all of the Mn2–Ni2 pairs at 2.83 Å and in none of the Mn1–Ni1 pairs at 2.87 Å.", "No state is clearly lower than this one, of those found from 89 collinear starts. The list's distances and energies, per Cu or Ni or Mn atom, are from rougher runs with fewer k-points, on the structure relaxed from parallel spins. With the two compared states relaxed and with the full k-points, this state lies 1.9 meV per Cu or Ni or Mn atom below parallel spins. The gap depends on the order: in r²SCAN+U and on the same k-points, another state, with opposed spins and no net moment, has a gap that is 0.26 eV wider. The list leaves out further states, from −1.6 up.", "The electrons with a U may settle in several states, and this is the lowest that a search found in this cell. The orbitals with a U have less symmetry than the starting structure, and the atoms were free to follow. A run that starts from free atoms' orbitals, with high parallel spins, ends instead in a metal. That lies 5 meV per atom above the lowest state that a search of the orbitals finds, with both on a starting guess that a learned potential had relaxed and DFT hadn't."]}}